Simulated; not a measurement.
{"material": "amorphous In₄₇Sn₃₁Si₂₂ oxide", "nominal_atomic_percent": {"In": 17.0, "O": 63.83, "Si": 7.96, "Sn": 11.21}, "how_its_cells_were_made": "The learned potential PET-MAD-S 1.6 cooled 6 melts of about 100 atoms (starting temperature 3500 to 4400 K) at 76 to 97 K/ps, with its pressure corrected to DFT's, to 45% of their starting temperature, and then to 300 K in a few ps. VASP, in r²SCAN+rVV10 without spin, then relaxed each glass's atoms and volume at 0 K. Springs kept the hot anions from pairing. So fast a quench leaves more disorder than a real glass has, and the composition may really crystallise or unmix.", "cell": "Number 3 of 6. One cell's values scatter about the glass's.", "atoms_in_the_cell": {"In": 16, "O": 62, "Si": 8, "Sn": 11}, "structure": {"method": "A learned potential's quench, last relaxed in r²SCAN+rVV10 by our DFT code.", "cubic_cell_side_angstrom": 10.796, "positions_angstrom": {"In": [[6.47, 6.17, 4.09], [3.15, 6.3, 5.59], [7.64, 3.86, 2.1], [1.19, 9.96, 9.03], [9.87, 6.54, 0.22], [0.36, 9.58, 1.9], [8.26, 9.35, 9.23], [4.12, 4.57, 2.62], [3.03, 0.98, 1.31], [5.94, 6.85, 0.37], [6.77, 9.62, 4.06], [4.26, 9.89, 6.18], [6.49, 0.51, 1.14], [2.04, 1.36, 6.17], [6.98, 3.83, 6.99], [6.01, 1.12, 8.76]], "O": [[5.35, 8.26, 9.62], [7.95, 7.87, 0.02], [9.67, 7.83, 1.89], [2.87, 8.93, 9.9], [2.2, 2.86, 0.49], [10.22, 2.29, 10.75], [2.72, 3.6, 8.76], [2.46, 10.27, 5.38], [6.74, 2.2, 5.67], [1.55, 8.61, 7.39], [0.08, 0.27, 6.13], [5.62, 2.09, 10.73], [5.96, 3.9, 3.62], [7.61, 7.78, 4.78], [9.59, 5.97, 8.87], [1.94, 0.92, 8.14], [0.44, 4.81, 0.03], [4.14, 5.32, 7.23], [0.86, 3.88, 2.52], [4.1, 1.52, 5.77], [7.55, 9.59, 2.12], [7.77, 3.49, 8.97], [7.03, 7.02, 2.19], [8.6, 4.81, 0.48], [2.38, 10.22, 2.47], [2.04, 7.73, 4.57], [0.01, 3.15, 8.35], [5.76, 4.73, 1.02], [10.21, 7.49, 6.27], [4.75, 9.1, 4.09], [8.35, 0.2, 4.91], [10.57, 1.16, 2.42], [4.43, 6.34, 3.79], [9.19, 2.74, 4.49], [1.66, 5.78, 7.45], [4.53, 10.45, 8.43], [4.56, 10.48, 0.39], [4.32, 7.87, 6.65], [4.21, 7.62, 1.3], [1.1, 2.32, 4.61], [2.67, 5.31, 1.29], [1.62, 7.84, 1.83], [1.53, 0.49, 10.64], [7.83, 0.81, 7.64], [8.39, 5.07, 3.67], [5.42, 3.06, 8.16], [6.24, 10.38, 5.99], [7.35, 7.95, 7.82], [0.09, 4.79, 4.77], [10.14, 9.0, 8.68], [6.02, 0.7, 3.16], [3.41, 6.1, 9.51], [8.79, 4.81, 6.25], [0.78, 7.39, 10.09], [2.69, 4.48, 4.44], [6.51, 5.85, 6.38], [9.7, 10.48, 0.56], [8.16, 1.87, 1.49], [10.6, 9.72, 3.91], [6.19, 5.76, 9.35], [7.02, 10.65, 10.06], [3.82, 2.44, 2.68]], "Si": [[1.49, 4.2, 1.08], [4.37, 9.58, 9.82], [8.1, 8.16, 1.66], [9.34, 4.31, 4.78], [1.24, 3.87, 4.1], [9.66, 1.24, 1.07], [2.9, 5.11, 8.31], [7.39, 0.74, 6.11]], "Sn": [[1.37, 2.26, 9.5], [10.17, 0.96, 4.39], [9.57, 3.96, 9.64], [0.3, 7.14, 8.1], [5.13, 2.08, 4.22], [5.46, 6.95, 7.92], [8.33, 6.93, 6.43], [3.25, 8.43, 3.02], [5.97, 3.87, 9.95], [2.57, 7.17, 0.19], [0.81, 9.13, 5.56]]}}, "density": {"method": "The volume that VASP's r²SCAN+rVV10 gave after the learned potential's quench.", "known_error": "It was 4% from the measured density (root mean square) in 45 oxide glasses and dense films.", "g_per_cm3": 5.75}, "thermal_conductivity": {"method": "Calculated by the harmonic theory of Allen and Feldman, in r²SCAN+rVV10 without spin, by our plane-wave PAW DFT code. That relaxed the cell's atoms again at its volume, to 0.003 eV/Å, and found its force constants by perturbation theory, at 500 eV and Γ. They were interpolated to 4×4×4 wavevectors, with the long-ranged forces of the Born charges. A mode's diffusivity sums its couplings to the others by the heat flux, and we gave that sum's delta function a Gaussian's standard deviation of 1.2 meV, which is four spacings of the lower half of the modes. The modes have Bose–Einstein statistics, and the structure is frozen at every temperature. Anharmonicity, the long free paths of sound waves, any electrons' heat and a film's interfaces are left out.", "known_error": "It usually reads low, and it failed its check on films. For about 55 bulk oxide glasses at room temperature, it gave a median 0.8 of the measured value, and 0.65 to 1.1 for eight in ten. About a quarter of those were measured as diffusivities, which we multiplied by our own heat capacities. For 19 oxide and nitride films the median was 0.8 too, but that range was 0.5 to 1.6, and it predicted the changes between one laboratory's films no better than assuming none. In–Zn and In–Ga–Zn oxides read 0.45 to 0.75, and no oxide of Hf or Zr could be checked. Other temperatures are nearly unchecked, and the cold values can be much lower still, as Si₃N₄'s was at 100 K.", "at_300_k_w_per_m_k": 0.646, "along_x_y_and_z_at_300_k_w_per_m_k": [0.605, 0.673, 0.661], "by_temperature_w_per_m_k": {"100 K": 0.377, "150 K": 0.486, "200 K": 0.56, "250 K": 0.611, "300 K": 0.646, "400 K": 0.69, "500 K": 0.715, "600 K": 0.729}}, "dielectric_response": {"method": "Perturbation theory in r²SCAN+rVV10 by our DFT code, on a shifted 2×2×2 mesh, with the ions' part from the harmonic modes at Γ. One soft mode can dominate that part in a cell.", "known_error": "These weren't themselves checked against measurements. In 356 oxide cells both constants were a median 2% above those of a method in VASP, whose static constant erred by about 25% against measured oxides. That one was 1.6 to 1.8 times too high for five of nine films with much La or Zr, and only 0.4 to 0.6 of the four highest measured constants, those of Nb₂O₅, SrTa₂O₆, LaLuO₃ and a bismuth borate.", "electronic_dielectric_constant": 3.78, "static_dielectric_constant": 13.7, "mean_born_charges_e": {"In": 3.3, "O": -1.97, "Si": 3.28, "Sn": 3.95}}, "run_times": ["r²SCAN+rVV10 relaxation, perturbation theory with a field and Allen–Feldman sums in our DFT code (97 atoms): 608 s on 16 vCPUs (AMD EPYC)."]}